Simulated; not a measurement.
{"formula": "PdAu2Sb4", "space_group": "C2/m", "property": "relaxed structure and formation energy", "method": {"name": "r²SCAN", "program": "dft", "known_error": "On compounds other than oxides and halides in our tests, it missed measured formation enthalpies by 0.06 eV per atom and volumes by 1.6% on average. Its competing phases and elements may have used any of our builds. Put on one zero, their energies agreed within 0.13 meV per atom in nine of ten, but about one magnetic run in fifty ended in another state."}, "notes": ["A learned potential took the relaxation's first steps, and DFT finished it. No distortion of lower symmetry was looked for, except any that an order of spins or orbitals brings, so the crystal may be unstable against one.", "The values with spin–orbit coupling rest on a further run, with no atom moved. All the others leave it out.", "The hull is built from a list of measured and predicted phases of these elements, in the same method. Most of those were relaxed by a learned potential and then loosely by DFT, which in a few left the potential's cell as it was.", "In our tests the cohesive energies of 22 transition metals missed by 0.4 eV per atom on average, and a compound carries its elements' errors in proportion.", "The states at the Fermi level are averaged over about 0.1 eV.", "A label such as Sb1 counts that element's sites, in the structure's order.", "The formation energy is relative to fcc Pd (ferromagnetic in r²SCAN, unlike the real metal; the moments lower that metal by about 10 meV per Pd atom), fcc Au and rhombohedral Sb.", "Our list of phases has no other structure of this formula, so none was compared."], "structure": {"cell": {"a": 12.923, "b": 4.269, "c": 7.257, "beta": 124.18}, "sites": [["Pd", "2a", 0, 0, 0], ["Au", "4i", 0.2738, 0, 0.2848], ["Sb", "4i", 0.0996, 0, 0.4528], ["Sb", "4i", 0.3682, 0, 0.0121]], "relaxed_in": "r²SCAN", "before_relaxation": {"source": "a calculated one from the Alexandria database", "space_group": "C2/m", "cell": {"a": 12.924, "b": 4.302, "c": 7.307, "beta": 123.68}, "sites": [["Pd", "2a", 0, 0, 0], ["Au", "4i", 0.2727, 0, 0.2855], ["Sb", "4i", 0.1001, 0, 0.4494], ["Sb", "4i", 0.3705, 0, 0.0198]]}}, "values": {"formation_energy_eV_per_atom": -0.143, "energy_above_hull_meV_per_atom": 34, "cohesive_energy_eV_per_atom": 3.16, "band_gap_eV": 0.0, "states_at_fermi_level_per_eV_per_atom": 0.48, "unenhanced_sommerfeld_coefficient_mJ_per_K2_per_mol_of_atoms": 1.13, "density_g_per_cm3": 9.9, "volume_Å3_per_atom": 23.66, "magnetic_order": "none", "formation_energy_with_spin_orbit_eV_per_atom": -0.15, "band_gap_with_spin_orbit_eV": 0.0, "states_at_fermi_level_with_spin_orbit_per_eV_per_atom": 0.48, "dimensions_of_bonding": 3, "is_polar": false, "nearest_neighbours_Å": {"Au–Sb": 2.71, "Pd–Sb": 2.76}, "neighbours": {"Pd": "6 Sb (4 at 2.76 and 2 at 2.78 Å) and 2 Au at 2.93 Å", "Au": "6 Sb (2 at 2.71, 3 at 2.85 and 1 at 3.11 Å) and 1 Pd at 2.93 Å", "Sb1": "3 Au (2 at 2.71 and 1 at 3.11 Å), 1 Pd at 2.78 Å and 1 Sb at 3.01 Å", "Sb2": "2 Pd at 2.76 Å and 3 Au at 2.85 Å"}, "lowest_mixture_of_other_formulas": [{"formula": "PdAuSb4", "space_group": "P2_1/c", "share_of_atoms": 0.857, "formation_energy_eV_per_atom": -0.207, "structure_is_from": "Alexandria"}, {"formula": "Au", "share_of_atoms": 0.143}], "energy_above_that_mixture_meV_per_atom": 34}, "notes_on_the_results": {"notes": ["The relaxed crystal is itself among the listed phases, one from Alexandria.", "No lower state came from starting with parallel spins."]}, "run_times": {"relaxation_and_ground_state": ["The learned potential PET-MAD, first guess at the structure, which DFT may not use (7 atoms): 11 s on 4 vCPUs (AMD EPYC).", "r²SCAN single point, 4 runs (7 atoms): from 18 s (192 k-points, light settings) to 36 s (192 k-points, spin-polarised, light settings) on 4 vCPUs (Intel Xeon), summing to 1.9 min.", "r²SCAN single point (7 atoms, 540 k-points): 30 s on 16 vCPUs (Intel Xeon).", "r²SCAN relaxation, 2 runs (7 atoms): 16 s (240 k-points, 7 steps) and 26 s (540 k-points, 4 steps) on 16 vCPUs (Intel Xeon).", "r²SCAN single point with band energies (7 atoms, 288 k-points, bands at 362 k-points): 29 s on 16 vCPUs (Intel Xeon).", "r²SCAN single point with density of states (7 atoms, 135 k-points, 1,080-point k-mesh for the density of states): 23 s on 16 vCPUs (Intel Xeon).", "r²SCAN+SOC single point with density of states (7 atoms, 135 k-points, 1,080-point k-mesh for the density of states): 44 s on 16 vCPUs (Intel Xeon).", "Together these used 53 vCPU-minutes."]}}